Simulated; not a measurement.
{"formula": "MgGa2I8", "space_group": "C2/m", "property": "band gap", "method": {"name": "HSE06, without phonons or spin–orbit coupling, but for the values that name the coupling", "program": "dft", "known_error": "In our tests on 31 oxides and halides of Zn, Cd, Ga, In, Ge, Sn or Sb, HSE06's gap was nearly always narrower than the measured one, by 0.55 eV on average."}, "notes": ["HSE06's band edges were sought on its k-mesh, at points where the ground state's bands lie at or near their edges, and where its own levels pointed to a narrower gap. So a place that symmetry doesn't fix is usually taken from those bands, and is only rough.", "The change that spin–orbit coupling makes to the gap is from HSE06 made self-consistent with it.", "Coordinates of k are in the reciprocal axes of the conventional cell."], "caution": "The crystal's structure or ground state is in some doubt; see the notes after the results.", "structure": {"cell": {"a": 14.522, "b": 8.681, "c": 6.84, "beta": 91.89}, "sites": [["Mg", "2a", 0, 0, 0], ["Ga", "4i", 0.1743, 0, 0.6172], ["I", "4i", 0.1755, 0, 0.2423], ["I", "4i", 0.3397, 0, 0.7384], ["I", "8j", 0.0831, 0.2309, 0.7559]], "relaxed_in": "r²SCAN+rVV10", "starting_structure": "a calculated one from the Open Quantum Materials Database"}, "values": {"band_gap_eV": 2.78, "gap_type": "indirect", "valence_top_at": "near k = (0.31, 0, 0.08)", "conduction_bottom_at": "near k = (0, 0, 0.42)", "least_direct_gap_eV": 2.87, "least_direct_gap_at": "near k = (0, 0, 0.33)", "band_gap_with_spin_orbit_eV": 2.45, "least_direct_gap_with_spin_orbit_eV": 2.57}, "ground_state": {"method": "r²SCAN+rVV10", "program": "dft", "energy_above_hull_meV_per_atom": 6, "band_gap_eV": 2.15, "band_gap_with_spin_orbit_eV": 1.87, "magnetic_order": "none"}, "notes_on_the_results": {"notes": ["The remaining notes are on the crystal's structure and ground state.", "The crystal's relaxation moved far from the starting structure."]}, "run_times": {"this_property": ["HSE06 single point with band energies, 2 runs (11 atoms): 21 s (9 k-points, bands at 3 k-points) and 35 s (36 k-points, bands at 6 k-points) on 16 vCPUs (Intel Xeon).", "HSE06+SOC single point with band energies (11 atoms, 9 k-points, bands at 3 k-points): 98 s on 32 vCPUs (Intel Xeon).", "Together these used 67 vCPU-minutes."]}}